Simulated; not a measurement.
{"formula": "Pd2PtAg", "space_group": "Cmmm", "property": "electric field gradients and quadrupole couplings", "method": {"name": "r²SCAN", "program": "our DFT code", "known_error": "These runs use's own PAW data, which differ from the ground state's."}, "notes": ["The gradients are for atoms at rest. Vzz is the tensor's principal value of largest size. A coupling is the size of eQVzz/h, for the isotope's tabulated quadrupole moment Q (Stone, IAEA, INDC(NDS)-0833, 2021).", "Spin–orbit coupling is left out, which can move the gradients at and beside Pt. In our tests it moved some heavy elements' by next to nothing, and Bi's in Bi₂Se₃ by over half.", "We haven't compared a gradient at Pt with measurement, so the known error doesn't cover it."], "caution": "Some of these results are doubtful; see the notes after them.", "values": {"sites": {"Pd": {"Vzz_1e21_V_per_m2": -3.18, "asymmetry": 0.13, "isotope": "105Pd", "quadrupole_coupling_size_MHz": 50.8, "highest_NQR_line_MHz": 15.2}, "Pt": {"Vzz_1e21_V_per_m2": -4.17, "asymmetry": 0.68, "Vzz_axis": "along a (towards a neighbouring Ag)"}, "Ag": {"Vzz_1e21_V_per_m2": 2.66, "asymmetry": 0.31}}}, "structure": {"cell": {"a": 5.629, "b": 7.932, "c": 2.767}, "sites": [["Pd", "4e", 0.25, 0.25, 0], ["Pt", "2c", 0.5, 0, 0.5], ["Ag", "2d", 0, 0, 0.5]], "relaxed_in": "r²SCAN", "starting_structure": "a calculated one, made by putting other elements into a structure from the Materials Project or the Crystallography Open Database and relaxing it with the learned potential PET-OMat"}, "ground_state": {"method": "r²SCAN", "program": "our DFT code", "energy_above_hull_meV_per_atom": 0, "magnetic_order": "none"}, "notes_on_the_results": {"notes": ["By Löwdin's projections in our DFT code, Pt's d orbitals hold 9.01 electrons, and dxy + dx²−y² − (dxz + dyz)/2 − dz² is −0.14, with z along the axis of Vzz. These counts move charge from anions to cations, so they compare only between sites with like neighbours, and to about 0.03 electron. A positive imbalance makes Vzz more positive, but uneven p orbitals, which aren't counted, often outweigh it.", "The gradient at Pd and Pt is what is left of large parts that cancel. In our repeats of gradients over 0.3 × 10²¹ V/m² that passed our other checks, our DFT code's and VASP's sizes differed by over a quarter at 3 of 36 sites of Pd.", "At Pd and Ag, a coarser mesh of k-points may change the gradient by up to a quarter, or by 0.04 × 10²¹ V/m² where it is small."]}, "run_times": {"this_property": ["Our DFT code, r²SCAN single point with electric field gradients (4 atoms, 16,000 k-points): 63 s on 16 vCPUs (Intel Xeon).", "Our DFT code, r²SCAN single point with electric field gradients on a coarser k-mesh as a check (4 atoms, 6,750 k-points): 94 s on 4 vCPUs (Intel Xeon).", "Our DFT code, r²SCAN single point (4 atoms, 3,264 k-points): 36 s on 4 vCPUs (AMD EPYC).", "Together these used 25 vCPU-minutes."]}}